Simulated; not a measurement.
{"formula": "LiCa2Mn2Si5O14(OH)", "space_group": "P-1", "property": "a calculation that gave no result", "of": {"calculation": "magnetocrystalline anisotropy", "settings": {"functional": "r2SCAN", "self-consistent": false}}, "method": {"name": "magnetocrystalline anisotropy, for the crystal as relaxed in r²SCAN+U (U = 1.7 eV on Mn)", "program": "dft"}, "notes": ["The remaining notes are on the crystal's structure and ground state.", "In our tests on oxides of divalent Mn or Ni, the gap in r²SCAN with a U was mostly too narrow, by up to 1.8 eV.", "r²SCAN+U can choose the wrong magnetic order, or give one to a crystal that really has none."], "caution": "The crystal's structure or ground state is in some doubt; see the notes after the results.", "structure": {"cell": {"a": 6.843, "b": 7.691, "c": 11.761, "alpha": 106.14, "beta": 92, "gamma": 94.71}, "sites": [["Li", "2i", 0.1798, 0.3606, 0.3926], ["Ca", "2i", 0.2178, 0.7646, 0.9767], ["Ca", "2i", 0.3605, 0.1892, 0.5597], ["Mn", "2i", 0.3179, 0.957, 0.2638], ["Mn", "2i", 0.4411, 0.4073, 0.8524], ["H", "2i", 0.0139, 0.0803, 0.379], ["Si", "2i", 0.0754, 0.5347, 0.1791], ["Si", "2i", 0.149, 0.7188, 0.4479], ["Si", "2i", 0.2064, 0.0009, 0.7812], ["Si", "2i", 0.2829, 0.1923, 0.0494], ["Si", "2i", 0.3924, 0.6566, 0.6531], ["O", "2i", 0.0019, -0.0016, 0.2909], ["O", "2i", 0.0479, 0.215, 0.4906], ["O", "2i", 0.0905, 0.557, 0.3234], ["O", "2i", 0.1166, 0.3175, 0.12], ["O", "2i", 0.1406, 0.4573, 0.8734], ["O", "2i", 0.1638, 0.0685, 0.9217], ["O", "2i", 0.245, 0.6734, 0.1516], ["O", "2i", 0.2528, 0.5992, 0.5272], ["O", "2i", 0.2644, 0.7902, 0.7556], ["O", "2i", 0.3064, 0.8782, 0.4341], ["O", "2i", 0.3357, 0.0392, 0.1097], ["O", "2i", 0.3782, 0.1234, 0.7429], ["O", "2i", 0.411, 0.2305, 0.371], ["O", "2i", 0.4321, 0.477, 0.6886], ["O", "2i", 0.4639, 0.3227, 0.0259]], "relaxed_in": "r²SCAN+U (U = 1.7 eV on Mn)", "starting_structure": "a measured one from the Crystallography Open Database"}, "ground_state": {"method": "r²SCAN+U", "program": "dft", "energy_above_hull_meV_per_atom": 0, "magnetic_order": "antiferromagnetic", "kind_of_order_is_decided_in_this_method": false}, "notes_on_the_results": {"notes": ["The anisotropy is not settled, since spin–orbit coupling cants the spins or mixes the levels too strongly for second variation to hold. Second variation gives K = 0.054 MJ/m³, which isn't given as a value. Spin–orbit coupling is added to the collinear state by second variation. In r²SCAN the spin moments within atomic spheres are Mn1 ±4.17, Mn2 ±4.22, O5 ±0.03, O7 ±0.05, O11 ±0.03, O12 ±0.05, O15 ±0.05 μB. This calculation leaves out the U, so its moments and gap differ from the ground state's. Without spin–orbit coupling, and on a rough k-mesh, the gap is about 3.2 eV. The finest k-mesh has 96 points, with 607 empty bands and a smearing of 0.05 eV.", "The remaining notes are on the crystal's structure and ground state.", "The magnetic order is undecided, since the lowest states are too close to rank with confidence."]}, "run_times": {"this_calculation": ["r²SCAN single point with force-theorem magnetic anisotropy, 2 runs (104 atoms, 12 k-points, spin-polarised): 13 min and 77 min (96-point k-mesh for the non-self-consistent bands) on 16 vCPUs (AMD EPYC).", "pymatgen, Ewald sums of magnetic dipoles: 1 s on 4 vCPUs (AMD EPYC).", "Together these used 24 vCPU-hours."]}}